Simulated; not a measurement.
{"formula": "Ca2Os2Ge2C", "space_group": "C2/m", "property": "Bader charges", "method": {"name": "r²SCAN, with Bader's analysis of the density", "program": "our DFT code", "known_error": "In our tests on over 100 crystals, our DFT code's and VASP's mean charges of an element differed by 0.01 e in the median, and by about 0.3 e at most, in perchlorates, where our DFT code's match a calculation with all the electrons."}, "notes": ["A Bader charge is not an oxidation state: in a salt it's usually smaller, and in an alloy it also counts how the atoms share the space.", "Our own script averages the atoms' charges, and gives any maximum of the density on a bond between two like atoms of a non-metal or metalloid to those atoms.", "Electrons between the atoms, as in an electride, count as an atom's unless the density has a maximum there.", "The values leave out spin–orbit coupling."], "structure": {"cell": {"a": 11.068, "b": 4.141, "c": 7.143, "beta": 129.03}, "sites": [["Ca", "4i", 0.4334, 0, 0.7051], ["Os", "4i", 0.1988, 0, 0.0886], ["Ge", "4i", 0.1566, 0, 0.7045], ["C", "2a", 0, 0, 0]], "relaxed_in": "r²SCAN", "starting_structure": "a calculated one, made by putting other elements into a structure from the Materials Project or the Crystallography Open Database and relaxing it with the learned potential PET-OMat"}, "values": {"mean_charges_e": {"Ca": 1.42, "Os": -0.52, "Ge": -0.36, "C": -1.07}, "mean_basin_volumes_Å3": {"Ca": 13.4, "Os": 22.3, "Ge": 21.2, "C": 13.3}}, "ground_state": {"method": "r²SCAN", "program": "our DFT code", "energy_above_hull_meV_per_atom": 0, "magnetic_order": "none"}, "run_times": {"this_property": ["Our DFT code, r²SCAN single point with Bader charges (7 atoms, 720 k-points): 15 s on 16 vCPUs (Intel Xeon)."]}}